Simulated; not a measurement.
{"material": "amorphous Al₀.₈Ca₀.₂O₁.₂N₀.₁₃ on GaN", "family": "amorphous insulators on GaN and silicon carbide", "design": {"channel": "GaN", "host": "Al", "guest": "Ca", "share": 0.2, "nitrogen": 0.1}, "what": "band alignment of amorphous Al₀.₈Ca₀.₂O₁.₂N₀.₁₃ on GaN(0001)", "method": "The line-up is the mean of 10 stacks in r²SCAN, and the insulator's edges are the median of 6 vibrating cells in dielectric-dependent PBE0. All were quenched with the learned potential PET-MAD. The channel's edges are HSE06's, with spin–orbit coupling. The code is our DFT code, but for the channel's lattice and spin–orbit shift and the permittivity, which are VASP's. The interfaces are abrupt, with no interlayer. A stack has a gap if r²SCAN gives it over 0.3 eV at its one k-point. The others are averaged in, and the barriers are unsound if they are the majority. The optical permittivity is from r²SCAN in VASP.", "check_against_measurements": {"summary": "Barriers for holes were compared with 18 photoemission values from three groups, mostly of simple oxides on GaN. A change of insulator within one group's values was 0.63 eV off, against 1.03 eV for predicting no change, but among the metal oxides alone it was hardly better than predicting no change. Barriers for electrons failed the same check (1.6 eV off, no better than no change), and oxynitrides, the interface's own dipole and the other properties are unchecked.", "properties": {"barrier for holes": {"bar": "missed, with an error in a change of 0.63 eV, where 0.5 was allowed and predicting no change gives 1.03", "least_change_taken_as_resolved": "0.65 eV"}}, "failed": {"barrier for electrons": "an error in a change of 1.63 eV, against a bar of 0.50 and 1.60 for predicting no change"}}, "known_limit": "Against 12 measured cases on GaN and SiC, ten of this method's conduction edges were within about 0.8 eV, as often high as low. MgO's was about 3 eV too low, and that of an oxide of Al and Ti 1.5 eV too high. So a change in the barrier for electrons between insulators was no better than predicting none.", "caveats": ["By our own rule, a cell is partly crystallised if its cations' strongest Bragg peak is over half a perfect crystal's. Glassy ones have 0.15 to 0.4 of it, and some lie between.", "The hybrid's gaps of these glasses can miss those of real films by about 2 eV either way. Silica's is 9.9 eV against a measured 8.9 (Afanas'ev and Stesmans, 2000), and MgO's barriers on GaN are 2.3 eV for holes and 0.1 for electrons, against a measured 1.2 and 2.8 (Supardan and colleagues, 2019)."], "against_photoemission": "This very pair wasn't compared. In the check's Al₂O₃ on GaN, the insulator's conduction edge over the channel's valence edge is 0.13 eV above the median of 3 series of measurements (whose values span 0.8 eV), and the barrier for holes is within 0.1 eV of the median of 2 series of measurements (whose values span 0.8 eV). Nitrogen moves the valence edge, and this design may miss by another amount.", "percent_of_stacks_with_a_gap": 90.0, "channel_gap_ev": 3.154, "values": {"electron_barrier_ev": 2.204, "hole_barrier_ev": 0.774, "insulator_gap_ev": 6.132}, "standard_errors_of_sampling": {"electron_barrier_ev": 0.138, "hole_barrier_ev": 0.178, "insulator_gap_ev": 0.139}, "partly_crystallised_but_counted_with_the_rest": {"stacks": "0 of 10", "cells_of_the_glass": "0 of 6"}, "definitions": "The barrier for holes is the channel's valence edge less the insulator's, and that for electrons is the insulator's conduction edge less the channel's. By our own rule, the glass's valence edge passes over one filled level for every 20 anions, which in oxides usually puts it 0.2 to 0.7 eV under the highest, and with nitrogen can put it further. Its conduction edge passes over up to as many empty levels that are spread over fewer than ten atoms.", "run_times": ["r²SCAN and HSE06 on the channel's crystal in our DFT code (4 atoms): 11 s on 16 vCPUs (Intel Xeon).", "melt, quench and vibrations of the glass with PET-MAD, 6 runs (126 atoms): 2,311 to 3,061 s each on 4 vCPUs (AMD EPYC).", "r²SCAN relaxation of the glass in our DFT code, 6 runs (126 atoms): 207 to 942 s each on 16 vCPUs (Intel Xeon).", "levels of the glass in our DFT code, once with HSE06 and twice with dielectric-dependent PBE0, 6 runs (126 atoms): 254 to 383 s each on 16 vCPUs (Intel Xeon).", "melt and quench of the insulator on the channel with PET-MAD, 10 runs (305 atoms): 667 to 3,592 s each on 16 vCPUs (AMD EPYC, Intel Xeon).", "r²SCAN relaxation of the stack in our DFT code, 10 runs (395 atoms): 414 to 1,340 s each on 16 vCPUs (Intel Xeon)."]}